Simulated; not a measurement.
{"formula": "HoPdGa", "space_group": "Pnma", "property": "orbital make-up of the electronic states", "method": {"name": "r²SCAN, with Löwdin's projections of the states", "program": "our DFT code", "known_error": "In our tests on 61 crystals, our DFT code and VASP agreed within 0.05 eV on a centre and 1 point on a share nine times in ten, but another choice of orbitals often changes a share by 10 to 60% of itself, and typically moves a centre by 0.1 eV, or by 0.3 for an early metal's d and 0.7 for a metal's p."}, "notes": ["Our DFT code projects the states on free atoms' orbitals, made orthogonal by Löwdin's method, and our own script averages over energy, so counts and shares are approximate.", "A shell's centre is the mean energy of the middle 80% of its filled states, over all its element's atoms, and its marks are the means around their 10% and 90% points. Its count includes its share of the bonds, so a formally empty shell has one too.", "Energies are from the Fermi level, and states are counted down to −12 eV, or −17 for Ho 5d, Ga 4s and Ga 4p. A shell may have gaps between its marks, so its centre is a mean and needn't be a level. Weight in a distant band can pull a mark far out, and the centre too.", "Densities of states are of both spins, and are converged to about 5%, except beside narrow peaks and in dips. Those at the Fermi level are averaged over about 0.1 eV, so beside a steep edge they take in its tail.", "The rest of the states lies in shells that aren't named, such as most elements' outer s, or in no orbital, as between the atoms. Most metals' empty p shells aren't projected on, so their neighbours' counts and shares take in part of that weight.", "The d shell of Ho is wide enough to take in part of the neighbours' states, so its weight in the filled states and at the Fermi level can be too high.", "The remaining notes are on the crystal's structure and ground state.", "Ho is calculated as trivalent, with its 4f electrons held in the core, so their moment and levels are left out. Its PAW file is pslibrary's, regenerated with an added f projector that was set by agreement with VASP."], "caution": "The crystal's structure or ground state is in some doubt; see the notes after the results.", "values": {"filled_shells": {"Ho 5d": {"electrons_per_atom": 2.0, "centre_eV": -2.57, "lower_mark_eV": -6.4, "upper_mark_eV": -0.4}, "Pd 4d": {"electrons_per_atom": 9.2, "centre_eV": -3.62, "lower_mark_eV": -4.6, "upper_mark_eV": -2.5}, "Ga 4s": {"electrons_per_atom": 1.2, "centre_eV": -6.67, "lower_mark_eV": -8.2, "upper_mark_eV": -2.0}, "Ga 4p": {"electrons_per_atom": 2.3, "centre_eV": -2.53, "lower_mark_eV": -5.1, "upper_mark_eV": -0.4}}, "states_at_the_fermi_level_per_eV_per_atom": 0.53, "mean_states_per_eV_per_atom_in_ranges_from_the_fermi_level": {"−1.5 to 0 eV": 0.51, "−0.3 to 0 eV": 0.52, "0 to 0.3 eV": 0.52, "0 to 1.5 eV": 0.56}, "shares_at_the_fermi_level_percent": {"Ga 4p": 40, "Ho 5d": 38, "Pd 4d": 12, "Ga 4s": 3, "the rest": 9}, "states_at_the_fermi_level_per_eV_per_atom_of_its_element": {"Ho 5d": 0.6, "Pd 4d": 0.19, "Ga 4s": 0.042, "Ga 4p": 0.63}}, "structure": {"cell": {"a": 6.884, "b": 4.431, "c": 7.552}, "sites": [["Ho", "4c", 0.0162, 0.25, 0.2004], ["Pd", "4c", 0.2829, 0.25, 0.9056], ["Ga", "4c", 0.179, 0.25, 0.5773]], "relaxed_in": "r²SCAN", "starting_structure": "a calculated one from the Materials Project"}, "ground_state": {"method": "r²SCAN", "program": "our DFT code", "energy_above_hull_meV_per_atom": 0, "magnetic_order_without_4f_moments": "none"}, "notes_on_the_results": {"notes": ["Within 1.5 eV of the Fermi level the density of states, per eV and atom and averaged over about 0.1 eV, is highest (0.77) at +1.40 eV. Within 1.5 eV of the Fermi level it is lowest (0.29) at the lower end of that range.", "The remaining notes are on the crystal's structure and ground state.", "Learned potentials relaxed some other structures of this formula and put them higher, and DFT didn't calculate them, so one may still be lower."]}, "run_times": {"this_property": ["Our DFT code, r²SCAN single point with density of states (12 atoms, 200 k-points, 1,350-point k-mesh for the density of states): 37 s on 16 vCPUs (AMD EPYC)."]}}